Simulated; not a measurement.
{"formula": "AuScO3", "space_group": "Cmmm", "property": "orbital make-up of the electronic states", "method": {"name": "r²SCAN, with Löwdin's projections of the states", "program": "our DFT code", "known_error": "In our tests on 61 crystals, our DFT code and VASP agreed within 0.05 eV on a centre and 1 point on a share nine times in ten, but another choice of orbitals often changes a share by 10 to 60% of itself, and typically moves a centre by 0.1 eV, or by 0.3 for an early metal's d and 0.7 for a metal's p."}, "notes": ["Our DFT code projects the states on free atoms' orbitals, made orthogonal by Löwdin's method, and our own script averages over energy, so counts and shares are approximate.", "A shell's centre is the mean energy of the middle 80% of its filled states, over all its element's atoms, and its marks are the means around their 10% and 90% points. Its count includes its share of the bonds, so a formally empty shell has one too.", "What a shell has below the lowest energy that is counted, as in the 2s bands of N, O and F, is left out, so its count can be short.", "Energies are from the valence-band top, and states are counted down to −12 eV. A shell may have gaps between its marks, so its centre is a mean and needn't be a level. Weight in a distant band can pull a mark far out, and the centre too.", "The shares of the highest filled and the lowest empty state are means over any states that are degenerate with them. Those within 0.3 eV can differ, since a flatter band nearby can outweigh that state.", "The rest of the states lies in shells that aren't named, such as most elements' outer s, or in no orbital, as between the atoms. Most metals' empty p shells aren't projected on, so their neighbours' counts and shares take in part of that weight.", "The d shell of Sc is wide enough to take in part of the neighbours' states, so its weight in the filled states can be too high.", "These states are calculated without spin–orbit coupling, which would split Au 5d."], "caution": "The crystal's structure or ground state is in some doubt; see the notes after the results.", "structure": {"cell": {"a": 8.07, "b": 10.085, "c": 3.159}, "sites": [["Au", "2a", 0, 0, 0], ["Au", "2b", 0.5, 0, 0], ["Sc", "4f", 0.25, 0.25, 0.5], ["O", "4j", 0, 0.1312, 0.5], ["O", "8p", 0.1697, 0.3604, 0]], "relaxed_in": "r²SCAN", "starting_structure": "a calculated one from the Alexandria database"}, "values": {"filled_shells": {"Au 5d": {"electrons_per_atom": 8.8, "centre_eV": -3.9, "lower_mark_eV": -6.3, "upper_mark_eV": -1.0}, "Sc 3d": {"electrons_per_atom": 1.2, "centre_eV": -3.05, "lower_mark_eV": -5.8, "upper_mark_eV": -1.0}, "O 2p": {"electrons_per_atom": 5.0, "centre_eV": -3.0, "lower_mark_eV": -6.0, "upper_mark_eV": -0.8}}, "shares_within_0.3_eV_of_the_valence_band_top_percent": {"O 2p": 61, "Au 5d": 31, "Sc 3d": 4, "the rest": 3}, "shares_within_0.3_eV_of_the_conduction_band_bottom_percent": {"O 2p": 47, "Au 5d": 42, "Sc 3d": 4, "the rest": 7}, "shares_of_the_highest_filled_state_percent": {"O 2p": 65, "Au 5d": 32, "the rest": 3}, "shares_of_the_lowest_empty_state_percent": {"Au 5d": 44, "O 2p": 39, "Sc 3d": 9, "the rest": 8}}, "ground_state": {"method": "r²SCAN", "program": "our DFT code", "energy_above_hull_meV_per_atom": 49, "magnetic_order": "none"}, "notes_on_the_results": {"notes": ["The remaining notes are on the crystal's structure and ground state.", "In our tests on compounds of Rh, Ir, Pd, Pt or Au with oxygen or a halogen, so narrow a gap in r²SCAN was typically 45 to 65% narrower than HSE06's, which may itself be too wide."]}, "run_times": {"this_property": ["Our DFT code, r²SCAN single point with density of states (10 atoms, 128 k-points, 1,458-point k-mesh for the density of states): 7 s on 16 vCPUs (AMD EPYC)."]}}